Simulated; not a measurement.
{"formula": "Cs2CO3", "space_group": "Pnma", "property": "Seebeck coefficient against doping and temperature", "of": {"carriers": "holes"}, "method": {"name": "Boltzmann equation at a constant relaxation time, on r²SCAN's bands with spin–orbit coupling", "program": "The DFT code and BoltzTraP2 26.3.1", "known_error": "In our only tests with gaps over 1 eV in r²SCAN, on three oxides and TiCoSb, whose gaps reach 2.2 eV, it fell short of all 14 measured coefficients, typically by a third. Our checks add no k-points between the lines that a note describes, so a value can occasionally be off by several times what they show, above all where many bands cross near an edge, as in a supercell."}, "notes": ["Each mass is that of one parabolic band with as many holes and the same conductivity or Seebeck coefficient.", "The values without an axis are for grains of all orientations side by side.", "While one sign of carrier conducts, the coefficient depends on how the relaxation time changes with energy, and not on its length. The second set of values has scattering in proportion to the density of states, which in doped crystals missed measurements by more, nearly always falling short, and sometimes had the wrong sign.", "Doping only moves the Fermi level in the static crystal's bands, which is crude at 10²¹ per cm³. Phonon drag and polarons are left out, and whether the crystal can be so doped or so heated isn't calculated.", "The remaining notes are on the crystal's structure and ground state.", "The gap in r²SCAN is typically 20 to 30% too narrow, by our tests."], "caution": "Some of these results are doubtful; see the notes after them.", "structure": {"cell": {"a": 8.045, "b": 6.225, "c": 10.48}, "sites": [["Cs", "4c", 0.0167, 0.25, 0.2172], ["Cs", "4c", 0.1707, 0.25, 0.5846], ["C", "4c", 0.269, 0.25, 0.9182], ["O", "4c", 0.3109, 0.25, 0.0377], ["O", "8d", 0.2496, 0.5698, 0.3586]], "relaxed_in": "r²SCAN", "starting_structure": "a calculated one from the Materials Cloud three-dimensional crystals database, as copied in the data set Massive Atomic Diversity"}, "values": {"net_doping_per_cm3": [1e+18, 1e+19, 1e+20, 1e+21], "seebeck_coefficient_microvolt_per_K": {"300 K": [771, 572, 374, 177], "600 K": [805, 607, 408, 206], "900 K": [815, 617, 418, 215]}, "seebeck_coefficient_with_scattering_by_density_of_states_microvolt_per_K": {"300 K": [735, 537, 339, 146], "600 K": [785, 587, 388, 187], "900 K": [802, 604, 405, 202]}, "seebeck_coefficient_by_axis_microvolt_per_K": {"a": {"300 K": [772, 574, 376, 186], "600 K": [818, 619, 421, 220], "900 K": [826, 628, 429, 226]}, "b": {"300 K": [775, 577, 378, 178], "600 K": [802, 603, 404, 201], "900 K": [811, 612, 414, 210]}, "c": {"300 K": [760, 562, 364, 170], "600 K": [809, 611, 412, 212], "900 K": [821, 623, 424, 222]}}, "conductivity_over_relaxation_time_1e18_per_ohm_m_s": {"300 K": [0.002, 0.02, 0.2, 1.8], "600 K": [0.0011, 0.011, 0.11, 1.0], "900 K": [0.00077, 0.0077, 0.076, 0.71]}, "conductivity_over_relaxation_time_by_axis_1e18_per_ohm_m_s": {"a": {"300 K": [0.0005, 0.005, 0.049, 0.44], "600 K": [0.00031, 0.0031, 0.03, 0.28], "900 K": [0.00022, 0.0022, 0.022, 0.2]}, "b": {"300 K": [0.0038, 0.038, 0.38, 3.5], "600 K": [0.0022, 0.022, 0.22, 2.0], "900 K": [0.0014, 0.014, 0.14, 1.3]}, "c": {"300 K": [0.0017, 0.017, 0.17, 1.4], "600 K": [0.00096, 0.0095, 0.095, 0.87], "900 K": [0.00066, 0.0066, 0.065, 0.61]}}, "fermi_level_below_the_valence_band_top_eV": {"300 K": [-0.18, -0.12, -0.06, 0.01], "600 K": [-0.41, -0.29, -0.17, -0.05], "900 K": [-0.66, -0.48, -0.3, -0.11]}, "conductivity_mass_in_electron_masses": {"300 K": [14, 14, 14, 16], "600 K": [25, 25, 25, 27], "900 K": [37, 37, 37, 40]}, "seebeck_mass_in_electron_masses": {"300 K": [8.6, 8.6, 8.5, 7.8], "600 K": [5.6, 5.6, 5.5, 5.1], "900 K": [4.0, 4.0, 4.0, 3.6]}, "highest_power_factor_over_relaxation_time_1e10_W_per_m_K2_s": {"300 K": 5.6, "600 K": 4.4, "900 K": 3.3}, "doping_at_that_power_factor_per_cm3": {"300 K": 9e+20, "600 K": 1e+21, "900 K": 1e+21}, "seebeck_coefficient_at_that_power_factor_microvolt_per_K": {"300 K": 190, "600 K": 206, "900 K": 215}, "gap_of_these_bands_eV": 3.69}, "ground_state": {"method": "r²SCAN", "program": "dft", "energy_above_hull_meV_per_atom": 0, "magnetic_order": "none"}, "notes_on_the_results": {"notes": ["The holes are so heavy that they may hop rather than move in bands, which the calculation assumes.", "The bands have a gap of 3.69 eV, against a gap of 3.69 eV without spin–orbit coupling.", "Within 0.3 eV of their top, the valence bands have maxima at Γ (one valley), at the zone-boundary point k = (0.5, 0, 0) (one valley, 0.02 eV lower), at the zone-boundary point k = (0, 0, 0.5) (one valley, 0.03 eV lower) and at the zone-boundary point k = (0.5, 0, 0.5) (one valley, 0.09 eV lower). Here k is in the reciprocal axes of the conventional cell. Valleys with a barrier of under 15 meV between them count as one. Where two bands cross, the interpolation can make the crossing look like a valley.", "The sums count the calculated bands' states within 1.2 eV of the band edges, with BoltzTraP2's limit on the Fermi function's argument (fd._FD_XMAX) set to 60. For the second set, our script finds the mean squared velocity at each energy in bins of 0.005 meV, on up to eight randomly shifted k-meshes.", "BoltzTraP2 interpolated the bands from 191 k-points that symmetry leaves distinct, and misses further points near the edges by about 1 meV. The crystal's lattice planes lie up to 10.5 Å apart, so each k-point near a band edge was put on a line of 12 across the zone, at right angles to those planes. As a check, the sums were repeated with lines of half as many, and with a Fourier series that is smoother from one line to the next, each time with other random shifts. That changes the given tables of Seebeck coefficients and conductivities by 5% or less, with a coefficient's size taken as at least 86 μV/K and at most 500.", "The highest power factor is sought among the dopings of 10¹⁷ to 10²¹ per cm³ that give the coefficient the carriers' own sign, and leave the Fermi level within 0.5 eV of the gap. At 600 and 900 K it is still rising at one of those limits."]}, "run_times": {"this_property": ["r²SCAN+SOC single point with band energies, 3 runs (24 atoms, 24 k-points): from 49 s (bands at 20 k-points) to 64 s (bands at 51 k-points) on 16 vCPUs (Intel Xeon), summing to 2.9 min.", "r²SCAN+SOC single point with band energies (24 atoms, 24 k-points, bands at 123 k-points): 3.3 min on 16 vCPUs (Intel Xeon).", "BoltzTraP2, band interpolation and Boltzmann transport, 3 runs (24 atoms, 7 bands): from 8 s to 10 s (both of those: 191 irreducible k-points) on 4 vCPUs (AMD EPYC), summing to 27 s.", "BoltzTraP2, band interpolation and search for valleys (24 atoms, 7 bands, 74 irreducible k-points): 2 s on 4 vCPUs (AMD EPYC).", "Together these used 1.7 vCPU-hours."]}}